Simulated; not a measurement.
{"formula": "BaZrBr6", "space_group": "C2/m", "property": "relaxed structure and formation energy", "method": {"name": "r²SCAN+rVV10", "program": "dft", "known_error": "On layered crystals in our tests, it missed measured formation enthalpies by 0.08 eV per atom and volumes by 1.9% on average. Its competing phases and elements may have used any of our builds. Put on one zero, their energies agreed within 0.13 meV per atom in nine of ten, but about one magnetic run in fifty ended in another state."}, "notes": ["The hull is built from a list of measured and predicted phases of these elements, in the same method. Most of those were relaxed by a learned potential and then loosely by DFT, which in a few left the potential's cell as it was.", "In our tests the cohesive energies of 22 transition metals missed by 0.4 eV per atom on average, and a compound carries its elements' errors in proportion.", "A label such as Br1 counts that element's sites, in the structure's order.", "The formation energy is relative to bcc Ba, ω-Zr (lower in r²SCAN+rVV10 than its usual form) and solid Br₂.", "Our list of phases has no other structure of this formula, so none was compared.", "The gap of a halide in r²SCAN+rVV10 is typically 25 to 35% too narrow, by our tests."], "values": {"formation_energy_eV_per_atom": -1.895, "energy_above_hull_meV_per_atom": 53, "cohesive_energy_eV_per_atom": 4.03, "band_gap_eV": 2.79, "gap_is_direct": false, "least_direct_gap_eV": 3.0, "density_g_per_cm3": 4.28, "volume_Å3_per_atom": 34.33, "magnetic_order": "none", "dimensions_of_bonding": 2, "is_polar": false, "nearest_neighbours_Å": {"Zr–Br": 2.6, "Ba–Br": 3.21}, "neighbours": {"Ba": "6 Br (2 at 3.21 and 4 at 3.30 Å) [6 more Br at 4.25 to 4.31 Å]", "Zr": "6 Br (2 at 2.60 and 4 at 2.63 Å) [ZrBr₆ octahedron]", "Br1": "1 Zr at 2.60 Å and 1 Ba at 3.21 Å", "Br2": "1 Zr at 2.63 Å and 1 Ba at 3.30 Å"}, "lowest_mixture_of_other_formulas": [{"formula": "ZrBr4", "space_group": "P2/c", "share_of_atoms": 0.625, "formation_energy_eV_per_atom": -1.582, "structure_is_by_analogy": true}, {"formula": "BaBr2", "space_group": "Pnma", "share_of_atoms": 0.375, "formation_energy_eV_per_atom": -2.556, "structure_is_from": "the Materials Project"}], "energy_above_that_mixture_meV_per_atom": 53}, "structure": {"cell": {"a": 7.754, "b": 10.945, "c": 6.692, "beta": 104.73}, "sites": [["Ba", "2a", 0, 0, 0], ["Zr", "2d", 0, 0.5, 0.5], ["Br", "4i", 0.2266, 0, 0.6589], ["Br", "8j", 0.1569, 0.3304, 0.7631]], "relaxed_in": "r²SCAN+rVV10", "before_relaxation": {"source": "a calculated one from the Alexandria database", "space_group": "C2/m", "cell": {"a": 7.618, "b": 12.333, "c": 7.149, "beta": 105.35}, "sites": [["Ba", "2a", 0, 0, 0], ["Zr", "2d", 0, 0.5, 0.5], ["Br", "4i", 0.2458, 0, 0.6899], ["Br", "8j", 0.182, 0.3464, 0.7342]]}}, "notes_on_the_results": {"notes": ["DFT reaches this structure both by itself and after a learned potential has taken the relaxation's first steps. No distortion of lower symmetry was looked for, except any that an order of spins or orbitals brings, so the crystal may be unstable against one.", "Through its 6 Br, Ba shares edges with 2 Zr, and corners with 2 Zr. Through its 6 Br, Zr shares edges with 2 Ba, and corners with 2 Ba.", "The strongest bonds, judged by their lengths, form layers, and the shortest contact between those is Br–Br at 3.59 Å.", "No moments survive from a start with parallel spins.", "The band gap is indirect, from the zone-boundary point k = (0, 0, 0.5) to the zone-boundary point k = (0, 1, 0). The least direct gap lies at a point near k = (0.36, 0, 0.42). Here k is in the reciprocal axes of the conventional cell."]}, "run_times": {"relaxation_and_ground_state": ["The learned potential PET-MAD, first guess at the structure, which DFT may not use (8 atoms): 14 s on 4 vCPUs (Intel Xeon).", "r²SCAN+rVV10 single point, 2 runs (8 atoms, spin-polarised): 9 s (30 k-points) and 14 s (36 k-points) on 4 vCPUs (Intel Xeon).", "r²SCAN+rVV10 relaxation, 3 runs (8 atoms): from 9 s (3×3×3 k-mesh, 6 steps) to 14 s (36 k-points, 7 steps) on 4 vCPUs (Intel Xeon), summing to 34 s.", "r²SCAN+rVV10 relaxation (8 atoms, 150 k-points, 2 steps): 12 s on 16 vCPUs (Intel Xeon).", "r²SCAN+rVV10 single point with band energies (8 atoms, 36 k-points, bands at 66 k-points): 5 s on 16 vCPUs (Intel Xeon).", "r²SCAN+rVV10 single point with band energies (8 atoms, 36 k-points, bands at 22 k-points): 10 s on 4 vCPUs (Intel Xeon).", "Together these used 9.9 vCPU-minutes."]}}